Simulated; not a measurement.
{"formula": "Gd2Ru2O7", "space_group": "Fd-3m", "property": "vacancy", "of": {"defect": "Gd vacancy", "charge": 0}, "method": {"name": "r²SCAN supercell, relaxed in a fixed cell", "program": "dft", "known_error": "In 25 pure metals the vacancy's energy was 0.3 eV from the measured one on average and up to 1.1 eV off, and five vacancies other than O's in compounds with a gap were 0.2 to 1.1 eV too low; no alloy or metallic compound was checked, and of magnetic compounds only two oxides, whose O vacancies were 0.3 and 0.9 eV too high."}, "notes": ["It is in an antiferromagnetic supercell of 88 atoms that repeats every 10.2 Å.", "In the compound the chemical potential of Gd is at most its element's, and wherever it is lower, the vacancy costs less by as much.", "Only the neutral defect was calculated, though in a crystal with a gap a charged one may cost less.", "The remaining notes are on the crystal's structure and ground state.", "r²SCAN can choose the wrong magnetic order, or give one to a crystal that really has none."], "caution": "The crystal's structure or ground state is in some doubt; see the notes after the results.", "values": {"formation_energy_with_its_atom_put_in_its_element_eV": 8.58, "the_same_with_no_atom_moved_eV": 11.06, "element_as": "ferromagnetic hcp Gd (space group P6_3/mmc)", "change_of_net_moment_muB": 8.0}, "structure": {"origin_choice": 2, "cell": {"a": 10.233}, "sites": [["Gd", "16c", 0, 0, 0], ["Ru", "16d", 0.5, 0.5, 0.5], ["O", "8a", 0.125, 0.125, 0.125], ["O", "48f", 0.416, 0.125, 0.125]], "relaxed_in": "r²SCAN", "starting_structure": "a calculated one from the Materials Project"}, "ground_state": {"method": "r²SCAN", "program": "dft", "energy_above_hull_meV_per_atom": 0, "magnetic_order": "antiferromagnetic", "kind_of_order_is_decided_in_this_method": false}, "notes_on_the_results": {"notes": ["Relaxing moves the nearest atoms: 8 O by between 0.02 Å inwards and 0.26 Å outwards.", "The crystal's gap in r²SCAN is 0.13 eV, and the vacancy leaves 1.0 empty states in it, about 0.1 eV above the valence band.", "A learned potential (PET-OMat) gave DFT its first guess, and found no other low minimum by pushing the atoms around this vacancy. Four further starting structures for DFT had a new bond between two of the vacancy's anions. Those gave no clearly lower form. Also relaxed: the same site from a starting structure with bonded anions, 4.11 eV higher (its largest move is O's 1.29 Å and its shortest new contact is O–O at 1.47 Å); the same site from a starting structure with bonded anions, 4.26 eV higher (its largest move is O's 0.59 Å and its shortest new contact is O–O at 1.49 Å); the same site from a starting structure with bonded anions, 4.37 eV higher (its largest move is O's 0.60 Å and its shortest new contact is O–O at 1.49 Å).", "The remaining notes are on the crystal's structure and ground state.", "The magnetic order is undecided, since the states that were compared may fill their orbitals differently.", "In its magnetic order, a distortion shifts atoms by up to 0.02 Å, which is averaged out in the structure that is given.", "Without a U, the gap in r²SCAN of a compound with moments on an open d shell can be several times too narrow.", "The ground state leaves out spin–orbit coupling, which is strong on Ru, and can change or remove the moments, and with them the order and any gap."]}, "run_times": {"this_property": ["The learned potential PET-OMat, relaxations of a supercell with a vacancy (87 atoms, 1 defect position): 73 s on 16 vCPUs (AMD EPYC).", "r²SCAN relaxation in a fixed cell, 6 runs (16 k-points, spin-polarised): from 3.3 min (88 atoms, 5 steps) to 7.6 min (87 atoms, 10 steps) on 16 vCPUs (AMD EPYC), summing to 33 min.", "r²SCAN single point, 7 runs (87 atoms, spin-polarised): from 1.9 min to 5.2 min (both of those: 16 k-points) on 16 vCPUs (AMD EPYC), summing to 21 min.", "r²SCAN single point, 2 runs (44 atoms, spin-polarised): 65 s (32 k-points) and 98 s (72 k-points) on 4 vCPUs (Intel Xeon).", "Together these used 15 vCPU-hours.", "Its runs, timed or not, include those on the perfect crystal, but not any shared ones behind its element's energy."]}}